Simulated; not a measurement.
{"formula": "La2MgPt2", "space_group": "P4/mbm", "property": "orbital make-up of the electronic states", "method": {"name": "r²SCAN, with Löwdin's projections of the states", "program": "our DFT code", "known_error": "In our tests on 61 crystals, our DFT code and VASP agreed within 0.05 eV on a centre and 1 point on a share nine times in ten, but another choice of orbitals often changes a share by 10 to 60% of itself, and typically moves a centre by 0.1 eV, or by 0.3 for an early metal's d and 0.7 for a metal's p."}, "notes": ["Our DFT code projects the states on free atoms' orbitals, made orthogonal by Löwdin's method, and our own script averages over energy, so counts and shares are approximate.", "A shell's centre is the mean energy of the middle 80% of its filled states, over all its element's atoms, and its marks are the means around their 10% and 90% points. Its count includes its share of the bonds, so a formally empty shell has one too.", "Energies are from the Fermi level, and states are counted down to −12 eV, or −17 for La 5d. A shell may have gaps between its marks, so its centre is a mean and needn't be a level. Weight in a distant band can pull a mark far out, and the centre too.", "Densities of states are of both spins, and are converged to about 5%, except beside narrow peaks and in dips. Those at the Fermi level are averaged over about 0.1 eV, so beside a steep edge they take in its tail.", "The rest of the states lies in shells that aren't named, such as most elements' outer s, or in no orbital, as between the atoms. Most metals' empty p shells aren't projected on, so their neighbours' counts and shares take in part of that weight.", "The d shell of La is wide enough to take in part of the neighbours' states, so its weight in the filled states and at the Fermi level can be too high.", "The f shell of La is empty in the free atom, so its count is mixed in from other states, and its weight in the filled states and at the Fermi level depends much on the projection.", "These states are calculated without spin–orbit coupling, which would split Pt 5d."], "structure": {"cell": {"a": 7.857, "c": 4.016}, "sites": [["La", "4g", 0.1678, 0.6678, 0], ["Mg", "2b", 0, 0, 0.5], ["Pt", "4h", 0.3636, 0.8636, 0.5]], "relaxed_in": "r²SCAN", "starting_structure": "a calculated one from the Open Quantum Materials Database"}, "values": {"filled_shells": {"La 5d": {"electrons_per_atom": 2.3, "centre_eV": -2.6, "lower_mark_eV": -4.6, "upper_mark_eV": -0.2}, "La 4f": {"electrons_per_atom": 0.2, "centre_eV": -2.39, "lower_mark_eV": -4.0, "upper_mark_eV": -0.2}, "Pt 5d": {"electrons_per_atom": 9.0, "centre_eV": -3.35, "lower_mark_eV": -4.2, "upper_mark_eV": -2.4}}, "states_at_the_fermi_level_per_eV_per_atom": 0.68, "mean_states_per_eV_per_atom_in_ranges_from_the_fermi_level": {"−1.5 to 0 eV": 0.44, "−0.3 to 0 eV": 0.7, "0 to 0.3 eV": 0.72, "0 to 1.5 eV": 0.79}, "shares_at_the_fermi_level_percent": {"La 5d": 59, "Pt 5d": 8, "La 4f": 6, "the rest": 27}, "states_at_the_fermi_level_per_eV_per_atom_of_its_element": {"La 5d": 0.99, "La 4f": 0.1, "Pt 5d": 0.14}}, "ground_state": {"method": "r²SCAN", "program": "our DFT code", "energy_above_hull_meV_per_atom": 31, "magnetic_order": "none"}, "notes_on_the_results": {"notes": ["Within 1.5 eV of the Fermi level the density of states, per eV and atom and averaged over about 0.1 eV, is highest (1.08) at the upper end of that range. Within 1.5 eV of the Fermi level it is lowest (0.12) at −0.90 eV."]}, "run_times": {"this_property": ["Our DFT code, r²SCAN single point with density of states (10 atoms, 225 k-points, 1,296-point k-mesh for the density of states): 20 s on 16 vCPUs (AMD EPYC)."]}}